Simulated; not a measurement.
{"formula": "Sr10Cu5W2Mo3O30", "space_group": "P-1", "property": "relaxed structure and formation energy", "method": {"name": "r²SCAN", "program": "dft", "known_error": "On oxides and halides in our tests, it missed measured formation enthalpies by 0.07 eV per atom and volumes by 1% on average. Its competing phases and elements may have used any of our builds. Put on one zero, their energies agreed within 0.13 meV per atom in nine of ten, but about one magnetic run in fifty ended in another state."}, "notes": ["A learned potential took the relaxation's first steps, and DFT finished it. No distortion of lower symmetry was looked for, except any that an order of spins or orbitals brings, so the crystal may be unstable against one.", "The values with spin–orbit coupling rest on a further run, with no atom moved and the spins started along c. All the others leave it out.", "The hull is built from a list of measured and predicted phases of these elements, in the same method. Most of those were relaxed by a learned potential and then loosely by DFT, which in a few left the potential's cell as it was.", "In our tests the cohesive energies of 22 transition metals missed by 0.4 eV per atom on average, and a compound carries its elements' errors in proportion.", "A label such as Sr1 counts that element's sites, in the structure's order.", "r²SCAN can choose the wrong magnetic order, or give one to a crystal that really has none."], "caution": "Some of these results are doubtful; see the notes after them.", "values": {"formation_energy_eV_per_atom": -2.44, "energy_above_hull_meV_per_atom": 36, "cohesive_energy_eV_per_atom": 5.55, "band_gap_eV": 1.05, "density_g_per_cm3": 6.26, "volume_Å3_per_atom": 12.36, "magnetic_order": "antiferromagnetic", "kind_of_order_is_decided_in_this_method": true, "net_moment_μB_per_formula_unit": 0.0, "formation_energy_with_spin_orbit_eV_per_atom": -2.438, "band_gap_with_spin_orbit_eV": 1.05, "dimensions_of_bonding": 3, "is_polar": false, "nearest_neighbours_Å": {"Mo–O": 1.91, "W–O": 1.91, "Cu–O": 1.95, "Sr–O": 2.63}, "neighbours": {"Sr1, Sr2, Sr3, Sr4 and Sr5": "12 O (8 at 2.63 to 2.71 and 4 at 3.09 to 3.12 Å) [distorted SrO₁₂ cuboctahedron]", "Cu1, Cu2 and Cu3": "6 O (4 at 1.95 to 1.96 and 2 at 2.34 to 2.35 Å) [CuO₆ octahedron, uneven bonds]", "W": "6 O (1 at 1.91 and 5 at 1.92 Å) [WO₆ octahedron]", "Mo1 and Mo2": "6 O at 1.91 to 1.92 Å [MoO₆ octahedron]", "O1, O4, O6, O9, O13 and O15": "1 Mo at 1.91 to 1.92 Å, 1 Cu at 1.95 to 1.96 Å (Mo–O–Cu 159°) and 4 Sr (2 at 2.63 to 2.64 and 2 at 3.09 to 3.11 Å)", "O2, O8 and O11": "1 Mo at 1.92 Å, 1 Cu at 2.34 to 2.35 Å (Mo–O–Cu 180°) and 4 Sr at 2.69 to 2.70 Å", "O3, O7, O10 and O12": "1 W at 1.91 to 1.92 Å, 1 Cu at 1.96 Å (W–O–Cu 159°) and 4 Sr (2 at 2.63 to 2.64 and 2 at 3.10 to 3.12 Å)", "O5 and O14": "1 W at 1.92 Å, 1 Cu at 2.35 Å (W–O–Cu 180°) and 4 Sr at 2.69 to 2.71 Å"}, "shortest_distances_of_other_pairs_Å": {"Sr–Cu": 3.42, "Sr–Mo": 3.42, "Sr–W": 3.43, "Sr–Sr": 3.8, "Cu–Mo": 3.8, "Cu–W": 3.81}, "lowest_mixture_of_other_formulas": [{"formula": "SrMoO4", "space_group": "I4_1/a", "share_of_atoms": 0.36, "formation_energy_eV_per_atom": -2.772, "structure_is_from": "the Materials Project"}, {"formula": "Sr2WO5", "space_group": "C2/m", "share_of_atoms": 0.32, "formation_energy_eV_per_atom": -2.97, "structure_is_from": "our own calculations"}, {"formula": "SrCuO2", "space_group": "Cmcm", "share_of_atoms": 0.24, "formation_energy_eV_per_atom": -1.941, "structure_is_from": "the Materials Project"}, {"formula": "CuO", "space_group": "C2/c", "share_of_atoms": 0.08, "formation_energy_eV_per_atom": -0.771, "structure_is_from": "the Materials Project"}], "energy_above_that_mixture_meV_per_atom": 36}, "structure": {"cell": {"a": 5.383, "b": 5.716, "c": 22.931, "alpha": 88.52, "beta": 83.25, "gamma": 61.91}, "sites": [["Sr", "2i", 0.05, 0.0512, 0.8493], ["Sr", "2i", 0.1501, 0.1502, 0.5499], ["Sr", "2i", 0.2502, 0.2486, 0.2508], ["Sr", "2i", 0.3496, 0.3504, 0.9499], ["Sr", "2i", 0.4496, 0.4507, 0.6498], ["Cu", "1a", 0, 0, 0], ["Cu", "2i", 0.2002, 0.1995, 0.4002], ["Cu", "2i", 0.3998, 0.4011, 0.7995], ["W", "2i", 0.3003, 0.2992, 0.1002], ["Mo", "1h", 0.5, 0.5, 0.5], ["Mo", "2i", 0.0996, 0.101, 0.6997], ["O", "2i", 0.0164, 0.9239, 0.6411], ["O", "2i", 0.0359, 0.5847, 0.3453], ["O", "2i", 0.0743, 0.5798, 0.8597], ["O", "2i", 0.1263, 0.6202, 0.5402], ["O", "2i", 0.1667, 0.6144, 0.0553], ["O", "2i", 0.1837, 0.2775, 0.7581], ["O", "2i", 0.2168, 0.1244, 0.0412], ["O", "2i", 0.235, 0.7866, 0.7447], ["O", "2i", 0.2739, 0.7787, 0.2601], ["O", "2i", 0.3252, 0.8218, 0.9397], ["O", "2i", 0.3644, 0.8143, 0.455], ["O", "2i", 0.383, 0.4746, 0.1593], ["O", "2i", 0.4167, 0.3229, 0.4415], ["O", "2i", 0.4341, 0.984, 0.1452], ["O", "2i", 0.4734, 0.9807, 0.6594]], "relaxed_in": "r²SCAN", "before_relaxation": {"source": "a calculated one from the Alexandria database", "space_group": "P-1", "cell": {"a": 5.436, "b": 5.815, "c": 23.252, "alpha": 89.18, "beta": 83.29, "gamma": 62.14}, "sites": [["Sr", "2i", 0.0501, 0.0511, 0.849], ["Sr", "2i", 0.1502, 0.15, 0.5499], ["Sr", "2i", 0.2499, 0.2491, 0.251], ["Sr", "2i", 0.3497, 0.3502, 0.9499], ["Sr", "2i", 0.4497, 0.4503, 0.6497], ["Cu", "1a", 0, 0, 0], ["Cu", "2i", 0.2, 0.1998, 0.4003], ["Cu", "2i", 0.4002, 0.4006, 0.7993], ["W", "2i", 0.3002, 0.2993, 0.1004], ["Mo", "1h", 0.5, 0.5, 0.5], ["Mo", "2i", 0.0998, 0.1006, 0.6995], ["O", "2i", 0.0248, 0.9192, 0.6395], ["O", "2i", 0.035, 0.5869, 0.3453], ["O", "2i", 0.0793, 0.5829, 0.8607], ["O", "2i", 0.1216, 0.6171, 0.5391], ["O", "2i", 0.1674, 0.6128, 0.0557], ["O", "2i", 0.1761, 0.2811, 0.7592], ["O", "2i", 0.2253, 0.12, 0.0399], ["O", "2i", 0.2347, 0.7879, 0.7442], ["O", "2i", 0.278, 0.7825, 0.2614], ["O", "2i", 0.3205, 0.8186, 0.9384], ["O", "2i", 0.3654, 0.8126, 0.4553], ["O", "2i", 0.374, 0.479, 0.161], ["O", "2i", 0.4245, 0.3191, 0.4401], ["O", "2i", 0.4333, 0.9856, 0.1451], ["O", "2i", 0.4783, 0.9836, 0.6602]]}}, "notes_on_the_results": {"notes": ["Through its 12 O, each Sr shares faces with 6 Sr, 4 Cu, 0 to 4 W and 0 to 4 Mo, and corners with 12 Sr. Through its 6 O, Cu1 shares faces with 8 Sr, and corners with 6 W. Through its 6 O, Cu2 shares faces with 8 Sr, and corners with 6 Mo. Through its 6 O, Cu3 shares faces with 8 Sr, and corners with 3 W and 3 Mo. Through its 6 O, W shares faces with 8 Sr, and corners with 6 Cu. Through its 6 O, each Mo shares faces with 8 Sr, and corners with 6 Cu.", "The formation energy is relative to fcc Sr (ferromagnetic in r²SCAN, unlike the real metal; the moments lower that metal by about 8 meV per Sr atom), fcc Cu, bcc W, bcc Mo and O₂ molecules.", "No other structure of this formula was found to lie lower.", "Whether the band gap is direct is left open, since the calculated cell, of 100 atoms, is nearly 10 copies of a smaller one, whose bands it folds together.", "Without a U, the gap in r²SCAN of a compound with moments on an open d shell can be several times too narrow."]}, "run_times": {"relaxation_and_ground_state": ["The learned potential PET-MAD, first guess at the structure, which DFT may not use (50 atoms): 24 s on 4 vCPUs (AMD EPYC).", "r²SCAN single point, 49 runs: from 17 s (50 atoms, 30 k-points, light settings) to 7.5 min (100 atoms, 30 k-points, spin-polarised, light settings) on 16 vCPUs, summing to 80 min.", "r²SCAN relaxation, 2 runs (spin-polarised): 73 s (50 atoms, 30 k-points, 6 steps) and 4.1 min (100 atoms, 48 k-points, 5 steps) on 16 vCPUs.", "r²SCAN single point with band energies, 4 runs (100 atoms, spin-polarised): from 49 s (6 k-points, bands at 13 k-points) to 6.2 min (48 k-points, bands at 59 k-points) on 16 vCPUs, summing to 14 min.", "r²SCAN+SOC single point with band energies (100 atoms, 6 k-points, bands at 13 k-points): 4.7 min on 16 vCPUs (AMD EPYC).", "Together these used 28 vCPU-hours."]}}